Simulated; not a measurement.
{"formula": "BN", "crystal": "cubic BN", "space_group": "F-43m", "property": "how much a point defect lowers the lattice thermal conductivity", "of": {"defect": "As on N's site", "site": "4c (0.25, 0.25, 0.25)", "charge": 1, "unpaired_electrons": 1, "masses_amu": {"As": 74.9, "N": 14.0}, "1e20_per_cm3_as_percent_of_the_atoms": 0.059}, "method": {"programs": "VASP 6.6.1, with our own scripts for the relaxations and force constants", "steps": ["The defect's spin and starting structure were taken from a separate search of ours in VASP, among several structures. By that search's energies in r²SCAN, set against HSE06's band edges, this is its stable charge for Fermi levels from 0.33 to 1.08 eV above the valence-band top, in a gap of 5.79 eV.", "The aim was to relax it in r²SCAN in supercells of 64 and 216 sites, and in HSE06 and PBEsol in 64, in a uniform background charge, and to take its force constants from moving the nearby atoms by ±0.02 Å, for its scattering of phonons. The runs have a cutoff of 420 eV and one k-point, away from Γ, but for r²SCAN's relaxation in the small supercell, which has 4 symmetric ones."], "sites_in_the_supercells": {"small": 64, "large": 216}}, "no_result": "Its force constants in r²SCAN, in the small supercell, leave one distortion unstable, but relaxing along that gained under 1 meV. So either its well is too flat for these force constants to resolve, or the single k-point has softened it, and no harmonic scattering rates can be given.", "structure": {"host": {"cell_in_Å": {"r²SCAN": {"a": 3.613}, "HSE06": {"a": 3.597}, "PBEsol": {"a": 3.607}}, "sites_in_r²SCAN": [["B", "4a", 0.0, 0.0, 0.0], ["N", "4c", 0.25, 0.25, 0.25]], "starting_structure": "a measured one from the Crystallography Open Database"}}, "notes": ["VASP prints its BRMIX warning once in a charged cell's first, rough run, since that starts from neutral atoms' density. That one is harmless."], "run_times": ["r²SCAN relaxation in VASP, 2 runs (64 atoms): 290 to 711 s each on 32 vCPUs (AMD EPYC, Intel Xeon).", "r²SCAN relaxation in VASP, 2 runs (64 atoms): 41 to 63 s each on 16 vCPUs (AMD EPYC, Intel Xeon).", "r²SCAN force constants in VASP, 2 runs (64 atoms): 1,486 to 2,750 s each on 16 vCPUs (AMD EPYC).", "the change in the force constants, and the supercell's stability, 2 runs: 1 s each on 4 vCPUs (AMD EPYC)."]}